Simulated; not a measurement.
{"formula": "Zr4Rh3Cu", "space_group": "Pmmm", "property": "optical response and colour of a metal", "method": {"name": "r²SCAN", "program": "dft", "known_error": "In our tests on 21 metals, its reflectance near 633 nm missed the measured one by 4 percentage points in the median, but by 19 to 28 in copper, TiN and AuAl₂, and in an earlier test by 38 in VN."}, "notes": ["The spectrum is that of independent particles, without local fields or spin–orbit coupling. The free electrons' damping isn't calculated, but taken as 0.1 eV. The transitions between bands are smeared by 0.1 eV, and their lifetimes, which would smooth peaks and dips, are left out.", "A reflectance is a flat surface's at normal incidence, and the colour is that of its mirror reflection in daylight. They and ε are means over polarisations. The film is free-standing and has that mean ε, and the sunlight is AM1.5G. The sphere is far smaller than the wavelength, and a value for a range is a mean over photon energy. The dip is the lowest clear local minimum from 390 to 750 nm, and its place is only rough.", "The lowest plasmon is taken as the first energy at which ε₁ rises through zero with an ε₂ under 2, or under 5 if that zero is sharp. The strongest peak of energy loss can lie far higher. Over 8 eV ε₁ often grazes zero, so the plasmon can be many eV wide, and another zero could have counted. Its energy hasn't been tested against measurement."], "values": {"unscreened_plasma_energy_of_free_electrons_eV": 5.22, "least_unscreened_plasma_energy_over_polarisations_eV": 4.28, "polarisation_of_plasmon_and_onset": "along a", "lowest_plasmon_eV": 12.39, "interband_onset_eV": null, "reflectance_percent": {"450 nm": 32, "550 nm": 49, "633 nm": 62, "650 nm": 64}, "permittivity_at_633_nm": {"ε1": -8.0, "ε2": 12}, "dip_in_reflectance": {"wavelength_nm": 460, "reflectance_percent": 32}, "interband_ε2": {"0.5 eV": 51, "0.75 eV": 51, "1 eV": 43, "1.25 eV": 31, "1.5 eV": 22, "2 eV": 11, "3 eV": 9.3, "5 eV": 12}, "plasmonic_quality_−ε1/ε2_at_633_nm": 0.66, "colour_CIELAB": {"L*": 76, "a*": 7, "b*": 20, "C*": 21}, "sunlight_absorbed_by_an_opaque_piece_percent": 38, "daylight_through_a_10_nm_film_percent": 42, "width_of_hyperbolic_range_eV": 0.0, "absorption_of_a_small_sphere_in_water_um2_per_um3": {"400 to 700 nm": 20, "700 to 1350 nm": 4.6}, "mean_interband_ε2_from_800_to_2500_nm": 39}, "structure": {"cell": {"a": 3.319, "b": 4.58, "c": 9.241}, "sites": [["Zr", "1a", 0, 0, 0], ["Zr", "1c", 0, 0, 0.5], ["Zr", "2r", 0, 0.5, 0.2529], ["Rh", "1f", 0.5, 0.5, 0], ["Rh", "2s", 0.5, 0, 0.246], ["Cu", "1h", 0.5, 0.5, 0.5]], "relaxed_in": "r²SCAN", "starting_structure": "a calculated one from the Alexandria database"}, "ground_state": {"method": "r²SCAN", "program": "dft", "energy_above_hull_meV_per_atom": 60, "magnetic_order": "none"}, "notes_on_the_results": {"notes": ["The free electrons' plasma energy is 5.22 eV (6.2 along a, 5.0 along b and 4.3 along c). The plasmon is given for light polarised along a, where the crystal conducts best. That polarisation's ε₁ first rises through zero at 2.39 eV, but with an ε₂ of 7.3 that is too damped to count as a plasmon. The lowest zero that is sharp, or has little loss, is the plasmon at 12.39 eV.", "Up to 8 eV, the mean ε₂ of the transitions between bands has a local peak of 19 at 4.0 eV. For light polarised along a, the ε₂ of the transitions between bands is already over 1 at 0.3 eV, the lowest energy that is looked at, so no onset is given. A clear window, in which it stays under 1 just above the plasmon, is looked for only where the plasmon lies under 5 eV.", "At 633 nm, depending on the polarisation, it reflects 61% along a, 63% along b and 63% along c, a contrast of 2 points.", "Between 0.5 and 5 eV, a small sphere of it in water absorbs with its most prominent peak at 2.36 eV, where its cross-section for each volume is 29 μm² per μm³ and ε is −2.9 + 8.3i for the polarisation that absorbs most. By 5 eV that cross-section has risen further, to 45. The sphere's plasmon needs ε₁ near −3.5 and a small ε₂.", "From 2.39 eV to 2.51 eV, ε₁ is negative for one polarisation and positive for another, and that is the widest of several such stretches. But to count as hyperbolic it has to be larger in size than ε₂ in both, and no such range is 0.05 eV wide. Within that stretch it comes nearest at 2.46 eV, where ε is 1.0 + 7.1i along a, 0.80 + 8.2i along b and −1.1 + 7.5i along c."]}, "run_times": {"this_property": ["r²SCAN single point with independent-particle optics (8 atoms, 420 k-points, 210-point k-mesh for the optics, 141 bands, k·p interpolation between the k-points): 1.8 min on 4 vCPUs (AMD EPYC)."]}}